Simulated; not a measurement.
{"formula": "NiH6I2", "space_group": "C2/m", "property": "Bader charges", "method": {"name": "r²SCAN+rVV10, with Bader's analysis of the density", "program": "our DFT code", "known_error": "In our tests on over 100 crystals, our DFT code's and VASP's mean charges of an element differed by 0.01 e in the median, and by about 0.3 e at most, in perchlorates, where our DFT code's match a calculation with all the electrons."}, "notes": ["A Bader charge is not an oxidation state: in a salt it's usually smaller, and in an alloy it also counts how the atoms share the space.", "Our own script averages the atoms' charges, and gives any maximum of the density on a bond between two like atoms of a non-metal or metalloid to those atoms.", "The values leave out spin–orbit coupling."], "caution": "The crystal's structure or ground state is in some doubt; see the notes after the results.", "structure": {"cell": {"a": 5.858, "b": 15.369, "c": 3.647, "beta": 90.78}, "sites": [["Ni", "2a", 0, 0, 0], ["H", "4i", 0.4358, 0, 1.0017], ["H", "8j", 0.0351, 0.3097, 0.086], ["I", "4h", 0, 0.1102, 0.5]], "relaxed_in": "r²SCAN+rVV10", "starting_structure": "a calculated one from the Alexandria database"}, "values": {"mean_charges_e": {"Ni": 0.41, "H": -0.01, "I": -0.17}, "mean_basin_volumes_Å3": {"Ni": 14.5, "H": 9.7, "I": 44.2}}, "ground_state": {"method": "r²SCAN+rVV10", "program": "our DFT code", "energy_above_hull_meV_per_atom": 96, "magnetic_order": "none"}, "notes_on_the_results": {"notes": ["The remaining notes are on the crystal's structure and ground state.", "At its size, the gap in r²SCAN+rVV10 is typically 20 to 40% too narrow, by our tests, and can be under half the real one."]}, "run_times": {"this_property": ["Our DFT code, r²SCAN+rVV10 single point with Bader charges (9 atoms, 240 k-points): 19 s on 4 vCPUs (Intel Xeon)."]}}